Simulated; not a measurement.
{"formula": "PbAu2S4", "space_group": "I4_1/a", "property": "electric field gradients and quadrupole couplings", "method": {"name": "r²SCAN", "program": "dft", "known_error": "These runs use's own PAW data, which differ from the ground state's."}, "notes": ["The gradients are for atoms at rest. Vzz is the tensor's principal value of largest size. A coupling is the size of eQVzz/h, for the isotope's tabulated quadrupole moment Q (Stone, IAEA, INDC(NDS)-0833, 2021).", "Spin–orbit coupling is left out, which can move the gradients at and beside Pb and Au. In our tests it moved some heavy elements' by next to nothing, and Bi's in Bi₂Se₃ by over half.", "We haven't compared a gradient at Pb with measurement, so the known error doesn't cover it.", "The remaining notes are on the crystal's structure and ground state.", "Without spin–orbit coupling, the gap in r²SCAN of a compound of Pb, Bi or Po can be far wider than the real one, as it is in PbTe and Bi₂Te₃."], "structure": {"origin_choice": 2, "cell": {"a": 7.188, "c": 12.123}, "sites": [["Pb", "4a", 0, 0.25, 0.125], ["Au", "8d", 0, 0, 0.5], ["S", "16f", 0.1444, 0.0339, 0.3248]], "relaxed_in": "r²SCAN", "starting_structure": "a guess, made by putting other elements into another crystal's structure, and relaxing or resizing it with learned potentials"}, "values": {"sites": {"Pb": {"Vzz_1e21_V_per_m2": 6.68, "asymmetry": 0.0}, "Au": {"Vzz_1e21_V_per_m2": 23.8, "asymmetry": 0.27, "Vzz_axis": "at right angles to c", "isotope": "197Au", "quadrupole_coupling_size_MHz": 315, "highest_NQR_line_MHz": 160}, "S": {"Vzz_1e21_V_per_m2": -16.0, "asymmetry": 0.67, "isotope": "33S", "quadrupole_coupling_size_MHz": 26.8, "highest_NQR_line_MHz": 14.4}}}, "ground_state": {"method": "r²SCAN", "program": "dft", "energy_above_hull_meV_per_atom": 12, "magnetic_order": "none"}, "notes_on_the_results": {"notes": ["By Löwdin's projections in the DFT code, Au's d orbitals hold 9.36 electrons, and dxy + dx²−y² − (dxz + dyz)/2 − dz² is −0.44, with z along the axis of Vzz. These counts move charge from anions to cations, so they compare only between sites with like neighbours, and to about 0.03 electron. A positive imbalance makes Vzz more positive, but uneven p orbitals, which aren't counted, often outweigh it.", "The gradient at Au is less sure than the known error says. Those of linear gold(I) were 11 to 38% too small, and those of square-planar gold(III) up to 1.9 mm/s off, most of all where the measured one is near zero."]}, "run_times": {"this_property": ["r²SCAN single point with electric field gradients (14 atoms, 128 k-points): 40 s on 4 vCPUs (Intel Xeon).", "r²SCAN single point (14 atoms, 128 k-points): 34 s on 4 vCPUs (Intel Xeon).", "Together these used 4.9 vCPU-minutes."]}}